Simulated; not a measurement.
{"formula": "Y3Zn2In", "space_group": "P4/mmm", "property": "phonon-limited electrical resistivity", "method": {"name": "An attempt at harmonic phonons and their coupling to each spin's electrons by linear response in PBEsol, without spin–orbit coupling", "program": "dft", "known_error": "It leaves out magnons and disorder of the spins, and in our tests it gave 0.24 to 0.79 times the measured resistivities of seven magnets that are ordered at 300 K, and Fe's current a polarisation of 21%, against 77% measured in a film (arXiv:2412.20531)."}, "notes": ["It's in PBEsol since we don't run r²SCAN's linear response on magnets."], "caution": "The crystal's structure or ground state is in some doubt; see the notes after the results.", "structure": {"cell": {"a": 3.568, "c": 11.255}, "sites": [["Y", "1a", 0, 0, 0], ["Y", "2g", 0, 0, 0.3151], ["Zn", "2h", 0.5, 0.5, 0.153], ["In", "1d", 0.5, 0.5, 0.5]], "relaxed_in": "r²SCAN", "starting_structure": "a calculated one from the Alexandria database"}, "values": {"resistivity_300K_microohm_cm": null}, "ground_state": {"method": "r²SCAN", "program": "dft", "energy_above_hull_meV_per_atom": 17, "magnetic_order": "ferromagnetic", "kind_of_order_is_decided_in_this_method": false}, "notes_on_the_results": {"notes": ["No value is given. PBEsol loses its moments, so the response would be of another state than the ground state's. Either state may be the real one.", "The remaining notes are on the crystal's structure and ground state.", "The magnetic order is undecided, since the lowest states are too close to rank with confidence. DFT often gives a metal weak moments that the real one lacks, so this one's may not be real."]}, "run_times": {"this_property": ["PBEsol single point, 3 runs (6 atoms): from 8 s (64 k-points, spin-polarised) to 22 s (588 k-points, spin-polarised) on 4 vCPUs (Intel Xeon), summing to 41 s.", "PBEsol relaxation (6 atoms, 256 k-points, 5 steps): 21 s on 4 vCPUs (Intel Xeon).", "Together these used 4.1 vCPU-minutes."]}}